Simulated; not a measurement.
{"series": "On surfaces of ZrF₄, a metal atom takes 4 acac in exchange for the surface's halide", "what_changes": "the face or the site", "about": "These values are gathered from the members' own records, and the series may have further members that aren't given here. A pair of members is compared in the methods that have both. The methods disagree on it if two put it in opposite orders, each by more than any stated margin, and it's otherwise too close to tell if one is within that margin. Signs are counted likewise. A percentage is null where the mean size is within the margin. Agreement between methods doesn't show that they're right.", "quantities": [{"quantity": "the energy to take up the last ligand from its acid, in eV", "methods_and_checks": ["A model of a step in thermal atomic layer etching. Materials and reagents are varied systematically, so this pair needn't be a known or workable etch. Each value is the energy of its equation's right side less the left, so a large positive one is a very unfavourable step. What isn't in square brackets is a gas. Each gas is the one written molecule, though some would condense or form dimers, as those of Al and Ga do strongly. Plane-wave PAW DFT, with no zero-point terms. Learned potentials proposed the structures, r²SCAN+rVV10 converged them, and any other method is a single point on those. RPBE has no dispersion term, so can put a state that dispersion binds, as it does a large adsorbed molecule, far too high. This sort missed our check against the temperatures at which chlorosilanes and TiCl₄ begin to etch fluoride powders, which tests only an order. Over 17 cases, the energy of an atom's whole removal from one flat face in r²SCAN+rVV10 put 28 of 38 like pairs (74%) in the measured order, where the mark was 75% and chance gives 50%. Those cases rest on seven slabs, and no other ligand or sort of surface was tested. With two or more ligands on the atom, one search alone can miss a far lower form. "], "members": [{"member": "amorphous ZrF₄", "note": "No reliable value was found."}, {"member": "β-ZrF₄(-111)", "note": "[Zr with 3 acac] + Hacac → [Zr with 4 acac] + HF. With 3 acac, the Zr atom has moved 3.1 Å from its site, and is already partly removed. With 4 acac, the Zr atom has moved 2.6 Å from its site, and is already partly removed. acac is acetylacetonate. By a learned potential, the surface with 4 acac on its Zr atom and 4 F fewer is metastable by about 0.5 eV.", "r²SCAN+rVV10": 0.46, "HSE06-D3(BJ)": 0.54, "rev-vdW-DF2": 0.63, "RPBE": 2.27, "ωB97M-V": 0.28}, {"member": "β-ZrF₄(100)", "note": "[Zr with 3 acac] + Hacac → [Zr with 4 acac] + HF. With 4 acac, the Zr atom has moved 2.8 Å from its site, and is already partly removed. acac is acetylacetonate. By a learned potential, the surface with 4 acac on its Zr atom and 4 F fewer is metastable by about 1.0 eV. Its own record lists a doubt.", "HSE06-D3(BJ)": 0.85, "rev-vdW-DF2": 0.63, "RPBE": 1.35, "ωB97M-V": 0.64}, {"member": "β-ZrF₄(100) with one added ZrF₄ unit", "note": "[Zr with 3 acac] + Hacac → [Zr with 4 acac] + HF. It starts from a rebuilt surface, 0.06 eV below the prepared one in r²SCAN+rVV10, in which the Zr atom has 6 F as neighbours. HSE06-D3(BJ), rev-vdW-DF2 and above all RPBE put the prepared surface below the rebuilt one, which shifts their values wherever only one side is rebuilt. With 4 acac, the Zr atom has moved 2.2 Å from its place in the rebuilt surface, and is already partly removed. acac is acetylacetonate. By a learned potential, the surface with 3 acac on its Zr atom and 3 F fewer is metastable by about 0.3 eV. Its own record lists a doubt.", "r²SCAN+rVV10": 0.41, "HSE06-D3(BJ)": 0.46, "rev-vdW-DF2": 0.46, "ωB97M-V": 0.33}]}, {"quantity": "the energy for the atom to leave with its ligands, in eV", "methods_and_checks": ["A model of a step in thermal atomic layer etching. Materials and reagents are varied systematically, so this pair needn't be a known or workable etch. Each value is the energy of its equation's right side less the left, so a large positive one is a very unfavourable step. What isn't in square brackets is a gas. Each gas is the one written molecule, though some would condense or form dimers, as those of Al and Ga do strongly. Plane-wave PAW DFT, with no zero-point terms. Learned potentials proposed the structures, r²SCAN+rVV10 converged them, and any other method is a single point on those. RPBE has no dispersion term, so can put a state that dispersion binds, as it does a large adsorbed molecule, far too high. This sort missed our check against the temperatures at which chlorosilanes and TiCl₄ begin to etch fluoride powders, which tests only an order. Over 17 cases, the energy of an atom's whole removal from one flat face in r²SCAN+rVV10 put 28 of 38 like pairs (74%) in the measured order, where the mark was 75% and chance gives 50%. Those cases rest on seven slabs, and no other ligand or sort of surface was tested. With two or more ligands on the atom, one search alone can miss a far lower form. "], "members": [{"member": "amorphous ZrF₄", "note": "No reliable value was found."}, {"member": "β-ZrF₄(-111)", "note": "[Zr with 4 acac] → [vacancy] + Zr(acac)₄. With 4 acac, the Zr atom has moved 2.6 Å from its site, and is already partly removed. By a learned potential, the surface with 4 acac on its Zr atom and 4 F fewer is metastable by about 0.5 eV.", "r²SCAN+rVV10": 2.67, "HSE06-D3(BJ)": 2.46, "rev-vdW-DF2": 1.91, "RPBE": -1.88, "ωB97M-V": 2.77}, {"member": "β-ZrF₄(100)", "note": "[Zr with 4 acac] → [vacancy] + Zr(acac)₄. With 4 acac, the Zr atom has moved 2.8 Å from its site, and is already partly removed. By a learned potential, the surface with 4 acac on its Zr atom and 4 F fewer is metastable by about 1.0 eV. Its own record lists a doubt.", "r²SCAN+rVV10": 3.94, "HSE06-D3(BJ)": 3.55, "rev-vdW-DF2": 2.89, "RPBE": -1.77, "ωB97M-V": 4.15}, {"member": "β-ZrF₄(100) with one added ZrF₄ unit", "note": "[Zr with 4 acac] → [vacancy] + Zr(acac)₄. It starts from a rebuilt surface, 0.06 eV below the prepared one in r²SCAN+rVV10, in which the Zr atom has 6 F as neighbours. HSE06-D3(BJ), rev-vdW-DF2 and above all RPBE put the prepared surface below the rebuilt one, which shifts their values wherever only one side is rebuilt. With 4 acac, the Zr atom has moved 2.2 Å from its place in the rebuilt surface, and is already partly removed. Its own record lists a doubt.", "r²SCAN+rVV10": 3.28, "HSE06-D3(BJ)": 3.09, "rev-vdW-DF2": 2.51, "ωB97M-V": 3.39}]}, {"quantity": "the energy of the whole removal from this site, in eV", "methods_and_checks": ["A model of a step in thermal atomic layer etching. Materials and reagents are varied systematically, so this pair needn't be a known or workable etch. Each value is the energy of its equation's right side less the left, so a large positive one is a very unfavourable step. What isn't in square brackets is a gas. Each gas is the one written molecule, though some would condense or form dimers, as those of Al and Ga do strongly. Plane-wave PAW DFT, with no zero-point terms. Learned potentials proposed the structures, r²SCAN+rVV10 converged them, and any other method is a single point on those. RPBE has no dispersion term, so can put a state that dispersion binds, as it does a large adsorbed molecule, far too high. This sort missed our check against the temperatures at which chlorosilanes and TiCl₄ begin to etch fluoride powders, which tests only an order. Over 17 cases, the energy of an atom's whole removal from one flat face in r²SCAN+rVV10 put 28 of 38 like pairs (74%) in the measured order, where the mark was 75% and chance gives 50%. Those cases rest on seven slabs, and no other ligand or sort of surface was tested. With two or more ligands on the atom, one search alone can miss a far lower form. "], "members": [{"member": "amorphous ZrF₄", "note": "[surface] + 4 Hacac → [vacancy] + Zr(acac)₄ + 4 HF. Its own record lists a doubt.", "r²SCAN+rVV10": 3.04, "HSE06-D3(BJ)": 2.91, "rev-vdW-DF2": 2.83, "ωB97M-V": 2.71}, {"member": "β-ZrF₄(-111)", "note": "[surface] + 4 Hacac → [vacancy] + Zr(acac)₄ + 4 HF.", "r²SCAN+rVV10": 2.81, "HSE06-D3(BJ)": 2.59, "rev-vdW-DF2": 2.46, "RPBE": 2.5, "ωB97M-V": 2.47}, {"member": "β-ZrF₄(100)", "note": "[surface] + 4 Hacac → [vacancy] + Zr(acac)₄ + 4 HF. Its own record lists a doubt.", "r²SCAN+rVV10": 3.52, "HSE06-D3(BJ)": 3.27, "rev-vdW-DF2": 3.0, "RPBE": 2.63, "ωB97M-V": 3.22}, {"member": "β-ZrF₄(100) with one added ZrF₄ unit", "note": "[surface] + 4 Hacac → [vacancy] + Zr(acac)₄ + 4 HF. It starts from a rebuilt surface, 0.06 eV below the prepared one in r²SCAN+rVV10, in which the Zr atom has 6 F as neighbours. HSE06-D3(BJ), rev-vdW-DF2 and above all RPBE put the prepared surface below the rebuilt one, which shifts their values wherever only one side is rebuilt. Its own record lists a doubt.", "r²SCAN+rVV10": 2.17, "HSE06-D3(BJ)": 1.71, "rev-vdW-DF2": 1.65, "ωB97M-V": 1.85}]}, {"quantity": "the energy to take up the last ligand from another reagent, in eV", "methods_and_checks": ["A model of a step in thermal atomic layer etching. Materials and reagents are varied systematically, so this pair needn't be a known or workable etch. Each value is the energy of its equation's right side less the left, so a large positive one is a very unfavourable step. What isn't in square brackets is a gas. Each gas is the one written molecule, though some would condense or form dimers, as those of Al and Ga do strongly. Plane-wave PAW DFT, with no zero-point terms. Learned potentials proposed the structures, r²SCAN+rVV10 converged them, and any other method is a single point on those. RPBE has no dispersion term, so can put a state that dispersion binds, as it does a large adsorbed molecule, far too high. This sort missed our check against the temperatures at which chlorosilanes and TiCl₄ begin to etch fluoride powders, which tests only an order. Over 17 cases, the energy of an atom's whole removal from one flat face in r²SCAN+rVV10 put 28 of 38 like pairs (74%) in the measured order, where the mark was 75% and chance gives 50%. Those cases rest on seven slabs, and no other ligand or sort of surface was tested. With two or more ligands on the atom, one search alone can miss a far lower form. "], "members": [{"member": "amorphous ZrF₄", "note": "No reliable value was found."}, {"member": "β-ZrF₄(-111)", "note": "[Zr with 3 acac] + Sn(acac)₂ → [Zr with 4 acac] + SnF(acac). With 3 acac, the Zr atom has moved 3.1 Å from its site, and is already partly removed. With 4 acac, the Zr atom has moved 2.6 Å from its site, and is already partly removed. By a learned potential, the surface with 4 acac on its Zr atom and 4 F fewer is metastable by about 0.5 eV.", "r²SCAN+rVV10": 0.23, "HSE06-D3(BJ)": 0.32, "rev-vdW-DF2": 0.37, "RPBE": 1.7, "ωB97M-V": 0.14}, {"member": "β-ZrF₄(100)", "note": "[Zr with 3 acac] + Sn(acac)₂ → [Zr with 4 acac] + SnF(acac). With 4 acac, the Zr atom has moved 2.8 Å from its site, and is already partly removed. By a learned potential, the surface with 4 acac on its Zr atom and 4 F fewer is metastable by about 1.0 eV. Its own record lists a doubt.", "r²SCAN+rVV10": 0.57, "HSE06-D3(BJ)": 0.62, "rev-vdW-DF2": 0.37, "RPBE": 0.78, "ωB97M-V": 0.49}, {"member": "β-ZrF₄(100) with one added ZrF₄ unit", "note": "[Zr with 3 acac] + Sn(acac)₂ → [Zr with 4 acac] + SnF(acac). It starts from a rebuilt surface, 0.06 eV below the prepared one in r²SCAN+rVV10, in which the Zr atom has 6 F as neighbours. HSE06-D3(BJ), rev-vdW-DF2 and above all RPBE put the prepared surface below the rebuilt one, which shifts their values wherever only one side is rebuilt. With 4 acac, the Zr atom has moved 2.2 Å from its place in the rebuilt surface, and is already partly removed. By a learned potential, the surface with 3 acac on its Zr atom and 3 F fewer is metastable by about 0.3 eV. Its own record lists a doubt.", "r²SCAN+rVV10": 0.18, "HSE06-D3(BJ)": 0.23, "rev-vdW-DF2": 0.2, "ωB97M-V": 0.18}]}, {"quantity": "the energy of the whole removal from this site by that reagent, in eV", "methods_and_checks": ["A model of a step in thermal atomic layer etching. Materials and reagents are varied systematically, so this pair needn't be a known or workable etch. Each value is the energy of its equation's right side less the left, so a large positive one is a very unfavourable step. What isn't in square brackets is a gas. Each gas is the one written molecule, though some would condense or form dimers, as those of Al and Ga do strongly. Plane-wave PAW DFT, with no zero-point terms. Learned potentials proposed the structures, r²SCAN+rVV10 converged them, and any other method is a single point on those. RPBE has no dispersion term, so can put a state that dispersion binds, as it does a large adsorbed molecule, far too high. This sort missed our check against the temperatures at which chlorosilanes and TiCl₄ begin to etch fluoride powders, which tests only an order. Over 17 cases, the energy of an atom's whole removal from one flat face in r²SCAN+rVV10 put 28 of 38 like pairs (74%) in the measured order, where the mark was 75% and chance gives 50%. Those cases rest on seven slabs, and no other ligand or sort of surface was tested. With two or more ligands on the atom, one search alone can miss a far lower form. "], "members": [{"member": "amorphous ZrF₄", "note": "[surface] + 4 Sn(acac)₂ → [vacancy] + Zr(acac)₄ + 4 SnF(acac). Its own record lists a doubt.", "r²SCAN+rVV10": 2.13, "HSE06-D3(BJ)": 1.99, "rev-vdW-DF2": 1.78, "ωB97M-V": 2.12}, {"member": "β-ZrF₄(-111)", "note": "[surface] + 4 Sn(acac)₂ → [vacancy] + Zr(acac)₄ + 4 SnF(acac).", "r²SCAN+rVV10": 1.9, "HSE06-D3(BJ)": 1.67, "rev-vdW-DF2": 1.42, "RPBE": 0.23, "ωB97M-V": 1.89}, {"member": "β-ZrF₄(100)", "note": "[surface] + 4 Sn(acac)₂ → [vacancy] + Zr(acac)₄ + 4 SnF(acac). Its own record lists a doubt.", "r²SCAN+rVV10": 2.61, "HSE06-D3(BJ)": 2.36, "rev-vdW-DF2": 1.96, "RPBE": 0.36, "ωB97M-V": 2.63}, {"member": "β-ZrF₄(100) with one added ZrF₄ unit", "note": "[surface] + 4 Sn(acac)₂ → [vacancy] + Zr(acac)₄ + 4 SnF(acac). It starts from a rebuilt surface, 0.06 eV below the prepared one in r²SCAN+rVV10, in which the Zr atom has 6 F as neighbours. HSE06-D3(BJ), rev-vdW-DF2 and above all RPBE put the prepared surface below the rebuilt one, which shifts their values wherever only one side is rebuilt. Its own record lists a doubt.", "r²SCAN+rVV10": 1.26, "rev-vdW-DF2": 0.6, "ωB97M-V": 1.26}]}]}